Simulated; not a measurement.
{"formula": "Cs2Th(NO3)6", "space_group": "P2_1/c", "property": "Bader charges", "method": {"name": "r²SCAN, with Bader's analysis of the density", "program": "our DFT code", "known_error": "In our tests on over 100 crystals, our DFT code's and VASP's mean charges of an element differed by 0.01 e in the median, and by about 0.3 e at most, in perchlorates, where our DFT code's match a calculation with all the electrons."}, "notes": ["Sites are numbered by element in the order of the structure's list, and are given only where an element's atoms differ by 0.05 e or more.", "A Bader charge is not an oxidation state: in a salt it's usually smaller, and in an alloy it also counts how the atoms share the space.", "Our own script averages the atoms' charges, and gives any maximum of the density on a bond between two like atoms of a non-metal or metalloid to those atoms.", "The values leave out spin–orbit coupling.", "The remaining notes are on the crystal's structure and ground state.", "The gap in r²SCAN is typically 20 to 30% too narrow, by our tests."], "structure": {"cell": {"a": 8.278, "b": 7.236, "c": 15.675, "beta": 120.63}, "sites": [["Cs", "4e", 0.355, 0.2387, 0.3383], ["Th", "2a", 0, 0, 0], ["N", "4e", 0.115, 0.7387, 0.8913], ["N", "4e", 0.2051, 0.7467, 0.1758], ["N", "4e", 0.3353, 0.2444, 0.062], ["O", "4e", 0.0205, 0.6136, 0.3519], ["O", "4e", 0.0309, 0.7303, 0.1147], ["O", "4e", 0.1402, 0.6247, 0.8429], ["O", "4e", 0.1771, 0.7211, 0.9836], ["O", "4e", 0.2263, 0.2309, 0.5956], ["O", "4e", 0.282, 0.6078, 0.6654], ["O", "4e", 0.2955, 0.633, 0.2392], ["O", "4e", 0.3107, 0.0934, 0.0141], ["O", "4e", 0.4536, 0.1449, 0.5725]], "relaxed_in": "r²SCAN", "starting_structure": "a measured one from the Crystallography Open Database"}, "values": {"mean_charges_e": {"Cs": 0.95, "Th": 2.86, "N": 0.9, "O": -0.56}, "charges_of_unlike_sites_e": {"O1": -0.62, "O2": -0.58, "O3": -0.47, "O4": -0.6, "O5": -0.59, "O6": -0.62, "O7": -0.48, "O8": -0.62, "O9": -0.48}, "mean_basin_volumes_Å3": {"Cs": 36.5, "Th": 16.3, "N": 5.8, "O": 15.4}}, "ground_state": {"method": "r²SCAN", "program": "our DFT code", "energy_above_hull_meV_per_atom": 0, "magnetic_order": "none"}, "run_times": {"this_property": ["Our DFT code, r²SCAN single point with Bader charges (54 atoms, 48 k-points): 33 s on 16 vCPUs (AMD EPYC)."]}}